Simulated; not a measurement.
{"formula": "(VO)3(AsO4)2·2H2O", "space_group": "P-1", "property": "Bader charges", "method": {"name": "r²SCAN+U (U = 1 eV on V), with Bader's analysis of the density", "program": "our DFT code", "known_error": "In our tests on over 100 crystals, our DFT code's and VASP's mean charges of an element differed by 0.01 e in the median, and by about 0.3 e at most, in perchlorates, where our DFT code's match a calculation with all the electrons."}, "notes": ["Sites are numbered by element in the order of the structure's list, and are given only where an element's atoms differ by 0.05 e or more.", "A Bader charge is not an oxidation state: in a salt it's usually smaller, and in an alloy it also counts how the atoms share the space.", "Our own script averages the atoms' charges, and gives any maximum of the density on a bond between two like atoms of a non-metal or metalloid to those atoms.", "The remaining notes are on the crystal's structure and ground state.", "r²SCAN+U can choose the wrong magnetic order, or give one to a crystal that really has none.", "A U can give moments to a compound with one d electron that really has none, as it does the metal SrVO₃, and VO₂, whose ions really pair."], "caution": "The crystal's structure or ground state is in some doubt; see the notes after the results.", "structure": {"cell": {"a": 5.124, "b": 7.85, "c": 12.37, "alpha": 72.38, "beta": 80.47, "gamma": 85.9}, "sites": [["V", "2i", 0.017, 0.181, 0.1646], ["V", "2i", 0.2505, 0.7251, 0.2619], ["V", "2i", 0.4796, 0.2906, 0.3202], ["H", "2i", 0.1953, 0.5175, 0.6025], ["H", "2i", 0.2292, 0.7091, 0.5106], ["H", "2i", 0.2571, 0.8026, 0.0017], ["H", "2i", 0.3296, 0.9867, 0.9011], ["As", "2i", 0.1834, 0.3714, 0.886], ["As", "2i", 0.3292, 0.1311, 0.6097], ["O", "2i", 0.1137, 0.2777, 0.6535], ["O", "2i", 0.1198, 0.6739, 0.1334], ["O", "2i", 0.1643, 0.9879, 0.172], ["O", "2i", 0.18, 0.3451, 0.0265], ["O", "2i", 0.2287, 0.6427, 0.5917], ["O", "2i", 0.2491, 0.5903, 0.8147], ["O", "2i", 0.256, 0.9141, 0.6891], ["O", "2i", 0.2563, 0.2532, 0.2485], ["O", "2i", 0.2741, 0.8631, 0.9184], ["O", "2i", 0.3215, 0.1496, 0.4724], ["O", "2i", 0.3337, 0.5162, 0.3305], ["O", "2i", 0.3631, 0.8326, 0.3712], ["O", "2i", 0.4074, 0.2244, 0.8465]], "relaxed_in": "r²SCAN+U (U = 1 eV on V)", "starting_structure": "a calculated one from the Materials Project"}, "values": {"mean_charges_e": {"V": 2.23, "H": 0.64, "As": 2.87, "O": -1.15}, "charges_of_unlike_sites_e": {"O1": -1.23, "O2": -1.21, "O3": -0.93, "O4": -1.18, "O5": -1.25, "O6": -1.23, "O7": -1.22, "O8": -0.92, "O9": -1.25, "O10": -1.2, "O11": -0.97, "O12": -1.21, "O13": -1.22}, "mean_basin_volumes_Å3": {"V": 7.1, "H": 1.7, "As": 7.6, "O": 14.6}}, "ground_state": {"method": "r²SCAN+U", "program": "our DFT code", "energy_above_hull_meV_per_atom": 0, "magnetic_order": "ferromagnetic", "kind_of_order_is_decided_in_this_method": false}, "notes_on_the_results": {"notes": ["The remaining notes are on the crystal's structure and ground state.", "The magnetic order is undecided, since the lowest states are too close to rank with confidence.", "The gap depends on the order: in r²SCAN+U and on the same k-points, another state, with opposed spins and no net moment, has a gap that is 0.11 eV wider."]}, "run_times": {"this_property": ["Our DFT code, r²SCAN+U single point with Bader charges (44 atoms, 96 k-points, spin-polarised): 2.5 min on 16 vCPUs (AMD EPYC)."]}}